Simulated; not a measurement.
{"material": "amorphous As₂₉Sb₂₄Se₄₇", "family": "chalcogenide glasses", "design": {"Ge": 0, "As": 29, "Sb": 24, "Si": 0, "Ga": 0, "chalcogens": {"Se": 100}}, "nominal_atomic_percent": {"As": 29, "Sb": 24, "Se": 47.0}, "method": "One small cell of this glass, which a learned potential quenched from the melt. r²SCAN-D3 in the DFT code relaxed the atoms without spin, in a cell whose volume the potential had set, and HSE06 was run on the result. A gap lies between a cell's highest filled and lowest empty levels at Γ. The gap without tail states leaves about four orbitals per hundred atoms out of each band. The formation energy is from the elements' crystals, with no correction. The quench is many orders of magnitude faster than any real melt's, and the glass has no hydrogen or pores, so a deposited film may be denser or lighter. This composition may crystallise or unmix when it is really melted. In tests r²SCAN-D3 lowered the potential's resting cells by 20 to 75 meV/atom, so the potential's structures are approximate. No glass with Sb and without Ge was compared with measurements. In such selenides this potential has given Sb four Se at 2.72 Å, where measured Ge–Ga–Sb–Se glasses have three at 2.58 Å, so this network may be its artefact.", "check_against_measurements": "None of these values has been checked against measurements.", "atoms_in_the_cell": {"As": 23, "Sb": 19, "Se": 37}, "shows_crystalline_order": false, "formation_energy_ev_per_atom": -0.065, "r2scan_gap_ev": 1.113, "r2scan_gap_without_tail_states_ev": 1.459, "hse06_gap_ev": 1.454, "hse06_gap_without_tail_states_ev": 1.838, "relaxation": {"converged": true, "steps": 24, "energy_change_ev": -2.57, "largest_force_left_ev_per_angstrom": 0.051}, "structure_from_the_learned_potential": {"cubic_cell_side_angstrom": 13.361, "positions_angstrom": {"As": [[0.176, 4.66, 5.78], [9.3, 8.52, 0.475], [6.546, 4.86, 4.078], [6.312, 0.001, 12.22], [5.717, 9.386, 12.649], [5.553, 5.537, 1.846], [11.126, 6.46, 8.303], [8.927, 9.494, 5.001], [1.068, 10.761, 5.419], [3.77, 8.385, 0.425], [1.09, 10.681, 1.284], [4.502, 10.264, 10.715], [11.367, 9.232, 11.222], [5.191, 2.841, 9.918], [11.4, 5.945, 5.874], [6.42, 11.834, 10.26], [6.07, 7.247, 11.382], [1.959, 12.828, 6.516], [11.666, 4.326, 9.346], [10.219, 1.993, 1.853], [9.892, 13.095, 5.406], [0.068, 3.352, 7.9], [4.262, 1.261, 11.655]], "Sb": [[0.44, 8.037, 8.748], [4.525, 6.046, 6.683], [2.594, 9.365, 7.156], [0.193, 5.064, 11.171], [6.727, 10.902, 4.289], [4.923, 1.567, 6.609], [7.237, 3.052, 13.067], [9.451, 12.327, 12.654], [12.733, 1.225, 12.78], [0.238, 13.059, 8.727], [9.206, 2.701, 8.929], [2.809, 10.744, 3.394], [2.321, 0.128, 2.519], [9.838, 12.082, 7.939], [12.43, 4.952, 1.408], [12.414, 8.539, 3.035], [12.796, 2.505, 4.314], [5.321, 11.95, 0.973], [8.423, 6.107, 8.097]], "Se": [[3.343, 2.622, 8.385], [10.111, 7.382, 2.435], [8.359, 10.574, 10.992], [11.332, 13.219, 11.022], [5.255, 8.393, 9.382], [2.725, 7.438, 5.464], [10.615, 4.027, 3.174], [6.56, 6.961, 5.289], [12.238, 8.173, 5.646], [4.262, 12.407, 6.988], [2.465, 12.237, 13.309], [3.973, 6.479, 12.335], [7.505, 13.187, 5.244], [12.216, 11.013, 7.948], [12.136, 1.381, 7.345], [2.034, 1.397, 5.009], [8.718, 3.914, 6.718], [0.629, 6.466, 2.844], [10.647, 2.9, 12.965], [4.326, 4.238, 4.794], [6.627, 1.335, 8.69], [7.836, 1.904, 1.999], [0.685, 3.007, 2.056], [0.391, 8.836, 11.271], [13.084, 12.405, 2.292], [4.607, 2.924, 13.353], [10.366, 7.214, 12.081], [8.176, 4.656, 10.262], [1.753, 5.839, 9.224], [7.699, 11.273, 1.902], [7.626, 5.526, 0.638], [0.941, 2.553, 11.15], [4.946, 0.546, 2.737], [5.27, 7.896, 2.279], [10.547, 11.121, 4.204], [8.69, 9.8, 7.371], [11.077, 10.295, 0.137]]}}, "structure_relaxed_by_dft": {"cubic_cell_side_angstrom": 13.361, "positions_angstrom": {"As": [[13.335, 4.713, 5.62], [9.721, 8.168, 13.052], [7.168, 5.154, 4.07], [6.292, 13.36, 12.135], [5.76, 8.824, 12.807], [5.516, 5.534, 2.213], [11.155, 6.589, 8.078], [8.841, 9.639, 4.942], [1.103, 10.286, 5.525], [3.712, 8.488, 0.802], [0.811, 11.092, 1.235], [4.491, 10.059, 11.074], [11.78, 10.138, 10.885], [5.489, 2.709, 9.72], [11.095, 5.835, 5.694], [6.322, 11.632, 10.361], [5.277, 6.718, 11.559], [1.693, 12.466, 6.489], [11.898, 4.505, 9.098], [9.908, 1.858, 1.885], [9.765, 13.22, 5.512], [0.196, 3.346, 7.697], [4.288, 1.265, 11.385]], "Sb": [[0.682, 8.26, 8.848], [5.009, 5.628, 6.993], [2.934, 9.02, 7.067], [0.161, 4.924, 11.244], [6.639, 10.996, 4.279], [4.767, 1.081, 6.617], [7.069, 3.237, 12.987], [9.547, 12.305, 12.761], [13.159, 1.033, 13.214], [0.191, 12.861, 8.659], [9.72, 2.877, 9.338], [2.606, 10.924, 3.374], [2.334, 0.422, 2.892], [9.504, 12.174, 7.97], [12.079, 4.921, 1.167], [12.388, 8.44, 2.837], [13.038, 2.454, 4.192], [5.139, 12.034, 0.877], [8.488, 6.115, 8.351]], "Se": [[3.644, 2.944, 8.161], [10.227, 7.229, 1.965], [8.356, 10.569, 11.146], [11.554, 12.783, 11.197], [4.992, 8.233, 9.567], [2.89, 6.658, 5.938], [10.611, 3.864, 3.116], [6.974, 6.98, 5.622], [12.053, 8.05, 5.37], [3.729, 12.318, 7.798], [2.072, 12.718, 13.262], [3.239, 6.51, 12.88], [7.412, 0.015, 5.02], [11.856, 11.021, 7.915], [12.172, 1.375, 7.309], [2.293, 2.125, 4.915], [8.778, 3.822, 7.129], [0.515, 6.382, 2.398], [10.517, 2.411, 13.021], [5.388, 3.877, 5.125], [6.681, 1.081, 8.402], [7.525, 2.179, 1.98], [0.662, 3.074, 1.69], [0.865, 10.033, 10.825], [12.506, 12.669, 1.994], [4.451, 3.015, 13.025], [11.27, 7.421, 11.461], [8.697, 4.842, 10.656], [1.84, 6.036, 9.568], [7.436, 11.186, 1.833], [7.178, 5.746, 0.426], [1.054, 2.564, 11.05], [4.892, 0.647, 2.559], [4.979, 7.771, 2.775], [10.447, 11.283, 4.349], [8.453, 9.922, 7.32], [11.071, 10.192, 0.041]]}}, "run_times": ["a learned potential's quench at 0.5 K/ps in LAMMPS, 4 melts to a run, 4 runs (400 atoms): 4,944 to 6,389 s each on 4 vCPUs (AMD EPYC).", "a learned potential's quench of 6 small cells in LAMMPS (79 atoms): 251 s on 4 vCPUs (Intel Xeon).", "r²SCAN-D3 relaxation, 6 runs (79 to 80 atoms): 182 to 438 s each on 16 vCPUs (AMD EPYC).", "r²SCAN-D3 single point, 6 runs (79 to 80 atoms): 9 to 16 s each on 16 vCPUs (AMD EPYC).", "HSE06 single point, 6 runs (79 to 80 atoms): 28 to 82 s each on 16 vCPUs (AMD EPYC, Intel Xeon)."]}